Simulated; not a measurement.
{"defect": "Y in place of Al", "place": "8.5 Å from the electrode's outer plane at interface 2, in the amorphous Al₂O₃", "stack": "amorphous Al₂O₃ between Mo(110) electrodes with 6.2 more O per nm²", "series": ["Y in place of the oxide's cation, in a stack of amorphous Al₂O₃ between Mo(110) electrodes with 6.2 more O per nm², by its depth", "Impurities in place of the oxide's cation in the middle of the oxide, in a stack of amorphous Al₂O₃ between Mo(110) electrodes with 6.2 more O per nm², by the element", "Y in place of the oxide's cation in the middle of the oxide, for amorphous Al₂O₃ between electrodes, by the electrode"], "model": "The clean cell has 259 atoms and an area of 112 Å², with sides of 10.3 and 10.9 Å. It repeats the electrode and the oxide with no vacuum, so it's a shorted capacitor with two interfaces, whose outer planes of metal are 19.3 Å apart. The electrode is 5 atomic planes of bcc Mo(110). It has r²SCAN's lattice. The oxide has 7 O atoms beyond its formula for each interface. So thin a glass lies partly in layers along the electrodes. The learned potential PET-MAD melted the oxide and cooled it over 19 ps to its bulk's density, with springs that kept the electrode whole and the layers from mixing. r²SCAN took one of 3 such stacks, in which less space charge was frozen than in the lowest, tried 14 local disturbances on it (none of the last round lowered it by over 0.06 eV), and relaxed its atoms and period. It is one model, and a real interface has many structures. A barrier comes from a straight line through the oxide's inner potentials, extended towards the metal, though in a glass they can bend. ", "method": "Plane-wave PAW DFT, with waves that fade out about a cutoff of 510 eV and end at 561, a shifted 2×2×1 k-mesh and 0.2 eV of Gaussian smearing, extrapolated to none. The meta-GGA r²SCAN and the screened hybrid HSE06 each relaxed all the atoms, and the meta-GGA LAK is a single point on r²SCAN's structures. Each functional's last run had a search for lower electronic states, and a free spin unless a note says otherwise. A hybrid gives the oxide the widest gap of these, and is the least suited to the metal. The learned potential PET-MAD relaxed 13 starts at this site. r²SCAN relaxed 3 of the resulting forms, and then the lowest with its ions moved as for a higher and a lower charge. HSE06 began from r²SCAN's lowest, from any near rival of another charge, and with those moves if a level lay near the Fermi level. Before r²SCAN's lowest form was chosen, another learned potential relaxed 64 distortions of the best so far, which gave no new form to try. The lattice is the clean stack's. Every formation energy includes r²SCAN's step to a 4×4×1 mesh, which is −0.01 eV. The oxide's band edges are its bulk's in the same functional, lined up by the potential at its inner atoms. A glass's lie in the tails of its bands. The cell is neutral, so any charge on the defect comes from the electrodes, whose Fermi level sets it. Every value is for this cell's 8.9 × 10¹³ defects per cm², with no correction to a lone defect. Inside the oxide that density favours smaller charges, lowers a positive defect's levels and raises a negative one's. No value has vibrations or temperature.", "known_errors": "Against 10 measured barriers for electrons, in stacks with stoichiometric interfaces, HSE06 was 1.34 eV off on average (42% of their size), mostly too low. That failed our check, as it did no better between like cases than predicting no change. Against 8 measured barriers for electrons, in stacks with oxidised interfaces, HSE06 was 0.80 eV off on average (25% of their size), mostly too low. That failed our check, as it did no better between like cases than predicting no change. A defect's shift of the barrier had the measured sign in 9 of 9 cases in HSE06, as a median over sites, though 7 of those medians were under 0.1 eV. No formation energy or size of a shift was checked. Where this model's barriers differ from a real gate's, a defect inside the oxide can take another charge there, and its energy differs by about its charge times that. In r²SCAN, doubling the cell's area (at one k-point) lowered the formation energies of charged defects inside the oxide by 0.07 to 0.21 eV in HfO₂ (four cases, averaging 3.5% of their mean size) and by 0.4 to 0.5 eV in SiO₂ (three, 23%). It moved two in amorphous Al₂O₃ by −0.1 and +0.7 eV, the second of which had rebuilt the small cell's glass, and two at an interface by up to 0.06 eV. A harder search, from other random starts, agreed within 0.02 eV in 22 of 23 sampled cases, and lowered one O vacancy in a glass by 1.4 eV (23%). Both used only PET-MAD. Further starts from another learned potential lowered 5 of 50 cases by over 0.1 eV, by a median of 0.4 eV (19%) and up to 4.8, and the method says whether this case had those. No search annealed, so a lower form can still be missed, above all in a glass.", "notes": ["In HSE06 and r²SCAN the bonding also changed over 5 Å from the defect (Mo71–O247, Mo80–O165 and Al113–O150), which is particular to this model, and the bands' shifts include that dipole."], "conventions": "A formation energy exchanges atoms with hcp Y and fcc Al. A solid element has its r²SCAN structure and no spin, and a hybrid's energy for a metal is a doubtful zero. Edges and peaks count from the Fermi level, and the near atoms' places from the defect, with z rising through the oxide from interface 1 to 2. The barrier runs from the Fermi level to the oxide's conduction edge, and HSE06's is for its own relaxed stack. The bands' shift fades towards a far electrode because the two are shorted. A peak is one in the density of Kohn–Sham states on the oxide's atoms near the defect, between −5 and +2.8 eV, and isn't a charge transition level. An orbital of both spins that lay wholly on those atoms would count as two states. The defect's charge state counts from the clean site, and is inferred from the count of electrons, the spin and the electrode's gain of Bader electrons, where those agree. Other charge states are given if they were found within 0.7 eV in r²SCAN, or 0.35 in HSE06. The electrode's gain is a tenth to four fifths of the charge, since the oxide's polarisation offsets part of it, and its outer layer can take part.", "the_site_in_the_clean_stack_in_r²SCAN": [{"atom": "Al119", "bonds_angstrom": ["O 1.71", "O 1.77", "O 1.77", "O 1.79"], "bader_charge": 2.57}], "inferred_charge_state": {"HSE06": "0", "LAK": "0", "r²SCAN": "0"}, "electron_barrier_of_the_clean_interface_eV": {"HSE06": 1.6, "LAK": 1.44, "r²SCAN": 1.4}, "agreement_of_the_functionals": {"formation_energy": "within 0.05 eV of zero in some, with a spread of 0.24 eV"}, "relaxed_structure": {"HSE06": {"bonds_angstrom": {"Y260": {"O208": 2.03, "O82": 2.11, "O219": 2.36, "O206": 2.36, "O244": 2.44, "O104": 2.47, "O102": 2.48}}, "new_bonds_between_host_atoms_angstrom": {"O82–Al220": 2.17, "O184–Al186": 1.94, "Al186–O212": 1.94}, "broken_bonds_angstrom": {"Mo71–O247": 2.69, "Mo80–O165": 2.96, "Al113–O150": 2.65, "Al148–O184": 2.83, "Al186–O206": 3.4}, "largest_move_of_a_host_atom_angstrom": {"within 5 Å": 1.37, "beyond": 0.42}, "near_atoms_angstrom": {"Y260": [0.0, 0.0, 0.0], "O208": [1.97, 0.0, 0.5], "O82": [-0.15, -2.11, 0.05], "O219": [0.33, 0.56, -2.27], "O206": [-1.86, -0.67, -1.3], "O244": [0.58, 2.18, 0.94], "O104": [-0.73, -0.94, 2.16], "O102": [-1.49, 1.83, -0.75], "Al207": [-1.4, 0.67, -2.28], "Al183": [-0.23, 3.07, -0.43], "Al186": [-1.16, -2.56, 1.43], "Al170": [2.36, 1.5, 1.47], "Al148": [1.42, -2.85, 0.03], "Al220": [-1.78, -2.38, -1.35], "O137": [2.01, -2.25, -1.41], "Al125": [-2.79, 1.79, 0.47], "Al122": [-0.29, 2.56, 2.55]}}, "r²SCAN": {"bonds_angstrom": {"Y260": {"O208": 2.04, "O82": 2.12, "O206": 2.36, "O219": 2.38, "O244": 2.43, "O104": 2.44, "O102": 2.48}}, "new_bonds_between_host_atoms_angstrom": {"O82–Al220": 2.15, "O184–Al186": 1.93, "Al186–O212": 1.93}, "broken_bonds_angstrom": {"Mo80–O165": 2.94, "Al113–O150": 2.69, "Al148–O184": 2.86, "Al186–O206": 3.4}, "largest_move_of_a_host_atom_angstrom": {"within 5 Å": 1.41, "beyond": 0.45}}}, "other_minima_without_the_electronic_search": {"r²SCAN": [{"eV_higher": 0.17, "bonded_to": "six O"}]}, "electrons": {"HSE06": {"oxide_edges_nearest_the_defect_in_the_clean_stack_eV": {"valence": -3.8, "conduction": 1.64}, "those_edges_as_the_layer_of_defects_shifts_them_eV": {"valence": -3.79, "conduction": 1.65}, "peaks_that_it_adds_in_that_gap": "none found", "bader_electrons_gained_by_the_electrode": 0.08, "bader_charges": {"Y260": 2.24, "O208": -1.6, "O82": -1.66, "O219": -1.65, "O206": -1.66, "O244": -1.71, "O104": -1.67}, "their_changes_from_the_clean_stack": {"O208": 0.12, "O82": 0.06, "O219": 0.07, "O206": 0.06, "O244": 0.01, "O104": 0.02}, "spin_on_the_near_atoms_muB": 0.0, "shift_of_the_oxide's_bands_eV_by_distance_from_that_interface": {"4 Å": -0.03, "6 Å": -0.09, "10 Å": 0.12, "13 Å": 0.29, "16 Å": 0.15}}, "LAK": {"oxide_edges_nearest_the_defect_in_the_clean_stack_eV": {"valence": -3.02, "conduction": 1.47}, "those_edges_as_the_layer_of_defects_shifts_them_eV": {"valence": -3.06, "conduction": 1.42}, "peaks_that_it_adds_in_that_gap": "none found", "bader_electrons_gained_by_the_electrode": 0.06, "bader_charges": {"Y260": 2.23, "O208": -1.6, "O82": -1.67, "O206": -1.67, "O219": -1.66, "O244": -1.72, "O104": -1.68}, "their_changes_from_the_clean_stack": {"O208": 0.12, "O82": 0.06, "O206": 0.06, "O219": 0.07, "O244": 0.02, "O104": 0.02}, "spin_on_the_near_atoms_muB": 0.0, "shift_of_the_oxide's_bands_eV_by_distance_from_that_interface": {"4 Å": -0.11, "6 Å": -0.14, "10 Å": 0.08, "13 Å": 0.29, "16 Å": 0.14}}, "r²SCAN": {"oxide_edges_nearest_the_defect_in_the_clean_stack_eV": {"valence": -2.95, "conduction": 1.42}, "those_edges_as_the_layer_of_defects_shifts_them_eV": {"valence": -2.99, "conduction": 1.38}, "peaks_that_it_adds_in_that_gap": "none found", "bader_electrons_gained_by_the_electrode": 0.07, "bader_charges": {"Y260": 2.21, "O208": -1.59, "O82": -1.66, "O206": -1.66, "O219": -1.65, "O244": -1.72, "O104": -1.67}, "their_changes_from_the_clean_stack": {"O208": 0.13, "O82": 0.07, "O206": 0.07, "O219": 0.08, "O244": 0.02, "O104": 0.02}, "spin_on_the_near_atoms_muB": 0.0, "shift_of_the_oxide's_bands_eV_by_distance_from_that_interface": {"4 Å": -0.1, "6 Å": -0.14, "10 Å": 0.09, "13 Å": 0.29, "16 Å": 0.14}}}, "run_times": ["search of the defect's forms with the learned potential PET-MAD (259 atoms): 230 s on 16 vCPUs (Intel Xeon).", "relaxation with r²SCAN, 7 runs (259 atoms): 69 to 1,753 s each on 16 vCPUs (AMD EPYC, AMD EPYC 9755, Intel Xeon).", "single point with r²SCAN, 4 runs (259 atoms): 315 to 978 s each on 16 vCPUs (AMD EPYC, Intel Xeon).", "relaxations with a learned potential, and not DFT (259 atoms): 15 s on one shared H100.", "single point with HSE06 (259 atoms): 155 s on one H200.", "relaxation with HSE06 (259 atoms): 38 s on one H100.", "single point with HSE06, 2 runs (259 atoms): 139 to 148 s each on one H100.", "relaxation with HSE06, 2 runs (259 atoms): 1,575 to 4,396 s each on 32 vCPUs (Intel Xeon).", "single point with LAK, 2 runs (259 atoms): 894 to 1,156 s each on 16 vCPUs (AMD EPYC)."]}